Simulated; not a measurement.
{"formula": "InCrF4", "space_group": "C2/c", "property": "a calculation that gave no result", "of": {"calculation": "magnetocrystalline anisotropy", "settings": {"functional": "r2SCAN", "self-consistent": false}}, "method": {"name": "magnetocrystalline anisotropy, for the crystal as relaxed in r²SCAN+U (U = 1 eV on Cr)", "program": "dft"}, "notes": ["The remaining notes are on the crystal's structure and ground state.", "In our tests on five chlorides and bromides, the gap in r²SCAN with a U was up to 1.5 eV too narrow. We have tested no fluoride, whose gap may be several eV too narrow.", "r²SCAN+U can choose the wrong magnetic order, or give one to a crystal that really has none."], "structure": {"cell": {"a": 13.374, "b": 5.002, "c": 5.362, "beta": 107.07}, "sites": [["In", "4e", 0, 0.2323, 0.25], ["Cr", "4c", 0.25, 0.25, 0], ["F", "8f", 0.1119, 0.3842, 0.9264], ["F", "8f", 0.2099, 0.05, 0.6774]], "relaxed_in": "r²SCAN+U (U = 1 eV on Cr)", "starting_structure": "a calculated one from the Alexandria database"}, "ground_state": {"method": "r²SCAN+U", "program": "dft", "energy_above_hull_meV_per_atom": 0, "magnetic_order": "antiferromagnetic"}, "notes_on_the_results": {"notes": ["The anisotropy is not settled, since second variation comes out unstable, and self-consistent runs alone aren't made for an order of so low a symmetry. The finest k-mesh has 60 points, with a smearing of 0.05 eV. An unstable response may be the method's fault, or the calculated collinear order may be no minimum."]}, "run_times": {"this_calculation": ["r²SCAN single point with force-theorem magnetic anisotropy, stopped by an error, 3 runs (12 atoms, 60 k-points, spin-polarised): 22 s to 1.7 min each on 16 vCPUs (AMD EPYC), summing to 2.5 min.", "r²SCAN single point (12 atoms, 60 k-points, spin-polarised): 31 s on 4 vCPUs (AMD EPYC).", "pymatgen, Ewald sums of magnetic dipoles: 1 s on 4 vCPUs (Intel Xeon).", "Together these used 41 vCPU-minutes."]}}